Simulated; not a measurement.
{"formula": "CsRhF5", "space_group": "Imma", "property": "band gap", "method": {"name": "HSE06, without phonons or spin–orbit coupling", "program": "dft", "known_error": "In our one test on a magnet of a 4d or 5d metal HSE06's gap was about 2 eV wider than the measured one, and in 44 magnetic insulators of 3d metals it missed by 0.7 eV on average."}, "notes": ["Excitations within a partly filled d shell can absorb light far below this gap.", "An atomic sphere holds only a third to three quarters of a 4d or 5d ion's spin.", "The remaining notes are on the crystal's structure and ground state.", "r²SCAN can choose the wrong magnetic order, or give one to a crystal that really has none."], "caution": "The crystal's structure or ground state is in some doubt; see the notes after the results.", "values": {"band_gap_eV": 2.65, "gap_type": "direct", "valence_top_at": "Γ", "conduction_bottom_at": "Γ", "least_direct_gap_eV": 2.65, "sizes_of_the_largest_moments_within_atomic_spheres_μB": {"Rh": 0.59}}, "structure": {"cell": {"a": 7.622, "b": 8.466, "c": 8.31}, "sites": [["Cs", "4e", 0, 0.25, 0.7149], ["Rh", "4c", 0.25, 0.25, 0.25], ["F", "4e", 0, 0.25, 0.3235], ["F", "8g", 0.25, 0.0267, 0.25], ["F", "8i", 0.196, 0.25, 0.0283]], "relaxed_in": "r²SCAN", "starting_structure": "a calculated one from the Alexandria database"}, "ground_state": {"method": "r²SCAN", "program": "dft", "energy_above_hull_meV_per_atom": 32, "band_gap_eV": 0.86, "magnetic_order": "antiferromagnetic"}, "notes_on_the_results": {"notes": ["The remaining notes are on the crystal's structure and ground state.", "The crystal lies 32 meV per atom above another structure of this formula, one built by analogy in space group P2_12_12_1.", "The ground state leaves out spin–orbit coupling, which is strong on Rh, and can change or remove the moments, and with them the order and any gap."]}, "run_times": {"this_property": ["HSE06 single point with band energies (14 atoms, 3×3×3 k-mesh, bands at 5 k-points, spin-polarised): 37 s on 16 vCPUs (Intel Xeon)."]}}